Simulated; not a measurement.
{"formula": "YbFe2O4", "space_group": "R-3m", "property": "sound speeds, the Debye temperature, and rough estimates of the thermal conductivity", "method": {"name": "Christoffel's equation for sound, starting from the crystal as relaxed in r²SCAN+D4", "program": "dft", "in_general": "The elastic constants, from strained cells in the ground state's own method, give the speeds and the Debye temperature. Cahill's model gives the conductivity of a glass, and Slack's formula a rough one for the crystal, with no scattering calculated and the anharmonicity guessed from Poisson's ratio. In our test on 51 measured crystals, with r²SCAN's elastic constants, Slack's was typically off by a factor of 2.6, either way. The ground state's own program gives the stresses. Our own scripts fit the elastic constants to them, and apply the published formulas.", "caveats": ["The ground state's runs didn't search the filling of the open d or f shell, so a state of lower energy, perhaps with a gap, may have been missed."]}, "values": {"longitudinal_sound_speed_of_a_polycrystal_in_km/s": null, "shear_sound_speed_of_a_polycrystal_in_km/s": null, "Debye_mean_of_the_sound_speeds_in_km/s": null, "highest_sound_speed_in_any_direction_in_km/s": null, "lowest_sound_speed_in_any_direction_in_km/s": null, "acoustic_impedance_of_a_polycrystal_in_MRayl": null, "Debye_temperature_from_the_elastic_constants_in_K": null, "least_lattice_thermal_conductivity_at_300_K_by_Cahill's_model_in_W/(m_K)": null, "lattice_thermal_conductivity_at_300_K_by_Slack's_formula_in_W/(m_K)": null}, "structure": {"cell": {"a": 3.43, "c": 24.915}, "sites": [["Yb", "3a", 0, 0, 0], ["Fe", "6c", 0, 0, 0.2137], ["O", "6c", 0, 0, 0.1285], ["O", "6c", 0, 0, 0.2903]], "relaxed_in": "r²SCAN+D4", "starting_structure": "a measured one from the Crystallography Open Database"}, "notes_on_the_results": {"notes": ["Sound, from the elastic constants by the DFT code's r²SCAN+D4: not settled, since a strained cell's calculation failed."]}, "run_times": {"this_calculation": ["r²SCAN+D4 relaxation in a fixed cell for the elastic constants, with its SCF unconverged, 12 runs (14 atoms, 1,568 k-points, spin-polarised): 5.2 to 25 min each on 16 vCPUs, summing to 2.6 h.", "r²SCAN+D4 relaxation in a fixed cell for the elastic constants, 6 runs (14 atoms, 1,568 k-points, spin-polarised): from 16 min to 34 min (both of those: 6 steps) on 16 vCPUs, summing to 2.7 h.", "Together these used 85 vCPU-hours."]}}